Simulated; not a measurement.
{"formula": "CoFeS4", "space_group": "P2_1/c", "property": "Bader charges", "method": {"name": "r²SCAN, with Bader's analysis of the density", "program": "our DFT code", "known_error": "In our tests on over 100 crystals, our DFT code's and VASP's mean charges of an element differed by 0.01 e in the median, and by about 0.3 e at most, in perchlorates, where our DFT code's match a calculation with all the electrons."}, "notes": ["A Bader charge is not an oxidation state: in a salt it's usually smaller, and in an alloy it also counts how the atoms share the space.", "Our own script averages the atoms' charges, and gives any maximum of the density on a bond between two like atoms of a non-metal or metalloid to those atoms.", "Electrons between the atoms, as in an electride, count as an atom's unless the density has a maximum there.", "The remaining notes are on the crystal's structure and ground state.", "Without a U, r²SCAN can turn an insulating sulfide or selenide with moments into a metal, as r²SCAN did GaV₄S₈ in our tests, though most such metals had no gap in HSE06 either.", "r²SCAN can give a metal moments that are too large, or that the real one lacks, and can choose the wrong order."], "values": {"mean_charges_e": {"Co": 0.73, "Fe": 0.81, "S": -0.39}, "mean_basin_volumes_Å3": {"Co": 9.7, "Fe": 9.3, "S": 15.7}}, "structure": {"cell": {"a": 5.448, "b": 5.474, "c": 5.482, "beta": 90.3}, "sites": [["Co", "2a", 0, 0, 0], ["Fe", "2d", 0.5, 0, 0.5], ["S", "4e", 0.116, 0.1094, 0.6075], ["S", "4e", 0.3912, 0.6156, 0.6153]], "relaxed_in": "r²SCAN", "starting_structure": "a calculated one from the Materials Project"}, "ground_state": {"method": "r²SCAN", "program": "our DFT code", "energy_above_hull_meV_per_atom": 20, "magnetic_order": "ferromagnetic"}, "run_times": {"this_property": ["Our DFT code, r²SCAN single point with Bader charges (12 atoms, 588 k-points, spin-polarised): 59 s on 16 vCPUs (AMD EPYC)."]}}